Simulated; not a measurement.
{"formula": "CaMnF4", "space_group": "C2/c", "property": "band gap and magnetic moments under pressure", "method": {"name": "r²SCAN+U (U = 1.7 eV on Mn), from cells of slightly less and more volume with the shape and atoms relaxed, at 0 K", "program": "dft", "known_error": "In our tests of r²SCAN on nine mostly stiff crystals without moments, the gap's dE/d ln V was on average 1.0 eV from the measured one and its dE/dP 7 meV per GPa, though a soft crystal's error per GPa can be many times that, and those tests say nothing of a magnet's slopes."}, "notes": ["The remaining notes are on the crystal's structure and ground state.", "In our tests on five chlorides and bromides, the gap in r²SCAN with a U was up to 1.5 eV too narrow. We have tested no fluoride, whose gap may be several eV too narrow.", "r²SCAN+U can choose the wrong magnetic order, or give one to a crystal that really has none."], "caution": "Some of these results are doubtful; see the notes after them.", "structure": {"cell": {"a": 7.224, "b": 10.935, "c": 5.306, "beta": 131.58}, "sites": [["Ca", "4e", 0, 0.1327, 0.25], ["Mn", "4e", 0, 0.6009, 0.25], ["F", "8f", 0.1707, 0.2797, 0.663], ["F", "8f", 0.2491, 0.4773, 0.2431]], "relaxed_in": "r²SCAN+U (U = 1.7 eV on Mn)", "starting_structure": "a calculated one from the Alexandria database"}, "values": {"gap_slope_with_pressure_meV_per_GPa": null, "gap_slope_with_log_volume_eV": null, "least_direct_gap_slope_with_log_volume_eV": null, "log_moment_slope_with_log_volume": 0.0, "hydrostatic_bulk_modulus_GPa": 69.9}, "ground_state": {"method": "r²SCAN+U", "program": "dft", "energy_above_hull_meV_per_atom": 12, "band_gap_eV": 4.14, "magnetic_order": "ferromagnetic", "kind_of_order_is_decided_in_this_method": false}, "notes_on_the_results": {"notes": ["With 2% less and more volume (steps of 0.02 in ln V), and the shape and atoms relaxed, in the same magnetic order, the pressure changes by +1.40 and −1.40 GPa, which is a bulk modulus of 69.9 GPa. Each 1% of volume changes a by 0.12%, b by 0.43% and c by 0.26%, and the angles too.", "The r²SCAN+U gap changes by +45 meV when squeezed and by −35 meV when stretched. Those make no single slope. The squeezed side alone gives a dE/d ln V of −2.23 eV and the stretched side −1.73, and neither counts as a result.", "The least direct gap changes by +58 meV when squeezed and by −46 meV when stretched. Those make no single slope. The squeezed side alone gives a dE/d ln V of −2.90 eV and the stretched side −2.32, and neither counts as a result.", "The integral of the spin density's size, which is 0.83 μB per atom, changes by 0.00% when squeezed and by 0.00% when stretched, so d ln m/d ln V is 0.00. The net moment doesn't change.", "The remaining notes are on the crystal's structure and ground state.", "The magnetic order is undecided, since the lowest states are too close to rank with confidence.", "The gap depends on the order: in r²SCAN+U and on the same k-points, another state, with opposed spins and no net moment, has a gap that is 0.38 eV wider."]}, "run_times": {"this_property": ["r²SCAN+U relaxation in a fixed cell, 9 runs (12 atoms, 245 k-points, spin-polarised): from 6 s (1 step) to 26 s (4 steps) on 16 vCPUs, summing to 1.8 min.", "r²SCAN+U single point with band energies, 3 runs (12 atoms, 245 k-points, bands at 47 k-points, spin-polarised): 7 to 22 s each on 16 vCPUs, summing to 43 s.", "Together these used 40 vCPU-minutes."]}}